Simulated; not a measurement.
{"material": "amorphous SiO₂/largely crystalline HfO₂ with an oxide layer of 75% Ca and 25% Sr", "family": "dipole layers between amorphous silica and largely crystalline hafnia", "design": {"dopant": "Sr", "codopant": "Ca", "share": 75}, "added_cations_1e14_per_cm2": {"Ca": 5.44, "Sr": 1.81}, "method": "Learned potentials made this structure. NEP89 quenched the two films, and PET-MAD relaxed them, and then, with every mass set to 25 u, melted the middle of the stack at 5000 K, held it at 3200 K for 4.5 ps, cooled it to 1400 K in 9 ps and then to 100 K, and relaxed it. r²SCAN at 500 eV (PAW, Γ point, dipole correction) then relaxed it for up to 12 steps, towards 0.12 eV/Å. Atoms tagged 0 stayed where the potentials put them, and those tagged 2 moved as one body. The undoped stacks' and crystalline oxides' values were calculated beforehand in the DFT code, with the same PAW files. A threshold shift is the vacuum step of a blank, which is the same stack with a layer of HfO₂, less this stack's.", "check_against_measurements": "This method missed its check: for six elements, differences between mean shifts were 0.32 V off, where 0.25 was allowed and predicting no change gives 0.44. That supports a large change's direction, and not its size. The other quantities are unchecked. No measured shift was compared for Ca. Measured with Sr alone, in other stacks: the most negative of five caps of unknown dose (Kirsch et al., Applied Physics Letters, 2008), whose shifts were 0.25 to 0.6 V in size (Sivasubramani et al., VLSI Symposium 2007).", "limits": "There is no silicon channel, gate metal or fixed charge, and the layer was put at the interface by hand. The potentials have no explicit long-range electrostatics. PET-MAD's energies favour large dipoles more than r²SCAN's do, so it probably exaggerates differences between layers. The slab's free faces can set its gap. The melt's height is fixed by an assumed volume for each oxide, which the added thickness mostly repeats.", "note": "This is one small glass. Its step scatters from glass to glass by 0.6 to 1.2 V, depending on the layer, so only the mean of many is a prediction. A state's shares are as the DFT code divides it among the atoms, and another division would give other shares.", "zero_of_the_shifts": "The blank only adds HfO₂ to HfO₂, which should shift nothing, yet its vacuum step lies 0.26 ± 0.05 V from that of the stack with no layer, for an unknown cause. So the zero of these shifts is unsure by about that much, and those from the blank were mostly more negative than the measured ones.", "threshold_shift_of_all_cells_V": {"mean": -0.994, "standard_error": 0.088, "cells": 128, "mean_from_the_stack_with_no_layer": -0.729}, "r2SCAN": {"vacuum_step_hafnia_less_silica_eV": 0.17, "slab_gap_eV": 3.195, "highest_filled_state_shares": {"Si": 0.0, "O": 0.95, "Hf": 0.05, "Ca": 0.0, "Sr": 0.0}, "lowest_empty_state_shares": {"Si": 0.34, "O": 0.62, "Hf": 0.0, "Ca": 0.03, "Sr": 0.01}, "threshold_shift_V": -1.543, "largest_force_left_eV_per_angstrom": 0.267, "dopants": {"Ca": {"effective_coordination_number": 5.08, "oxygen_bond_angstrom": 2.339, "share_of_its_oxygens_on_Si": 0.6, "share_of_its_oxygens_on_Hf": 0.6}, "Sr": {"effective_coordination_number": 5.04, "oxygen_bond_angstrom": 2.601, "share_of_its_oxygens_on_Si": 0.8, "share_of_its_oxygens_on_Hf": 0.4}}, "Si_O_Si_bridges": 40, "oxygens_on_one_Si": 16, "O_O_bonds": 0}, "structure_from_the_learned_potentials": {"cell_angstrom": [10.5, 10.5, 29.0], "elements": "Si Si Si O Si O Si O O O O Si Si Si Si O O Si O Si Si O O Si O Si O O Si O O Si O Si O Si Si O Si Si Si O O O O O O O O Si O O O O Si O O O O O O O O O O O O O O O O O O Hf Hf O O O O O O O O O Hf O O O O O O O O Hf O O O Hf O Hf O O Hf O Hf Hf Hf O O O Hf O O Hf Hf O O Hf O O Hf Hf O O O Hf Hf O O Hf Hf O Hf O O O O Hf Hf O O Hf O O O O Ca Ca Ca O O Sr O O O Ca Ca Sr O Ca", "tags": "1011110001110111010111011010011010000100011100000101010010010000010101112111121121112221222121112212112211222222221122221121211112112121121212211111111111111111", "positions_angstrom": [[6.492, 6.331, 15.826], [4.583, 10.281, 6.318], [4.534, 7.433, 10.583], [9.508, 9.859, 12.054], [10.251, 0.026, 10.748], [0.939, 3.186, 14.656], [7.96, 3.932, 8.703], [3.571, 0.845, 5.56], [2.392, 4.998, 7.822], [2.992, 1.962, 12.512], [4.927, 8.968, 10.128], [8.557, 8.495, 12.006], [2.43, 1.911, 6.077], [2.462, 0.732, 11.634], [5.98, 2.465, 10.263], [3.115, 0.723, 10.129], [4.439, 0.126, 7.92], [4.047, 3.18, 12.716], [9.932, 1.533, 7.576], [10.117, 3.951, 14.054], [5.784, 10.015, 11.091], [5.944, 6.575, 14.319], [4.771, 2.489, 9.098], [2.018, 8.771, 13.692], [7.355, 3.521, 10.272], [3.667, 1.329, 8.722], [3.305, 8.572, 14.643], [2.744, 3.464, 5.648], [8.448, 7.494, 6.874], [0.335, 9.262, 9.857], [2.216, 9.889, 12.53], [3.612, 7.319, 6.605], [3.276, 4.561, 12.451], [7.721, 10.218, 6.136], [0.664, 5.128, 5.956], [2.115, 6.365, 8.653], [6.062, 6.389, 8.343], [0.015, 5.084, 12.91], [2.249, 4.91, 6.197], [8.604, 1.15, 8.43], [9.87, 1.815, 5.972], [7.05, 9.028, 11.684], [9.127, 0.827, 9.909], [9.083, 7.564, 10.741], [9.361, 3.34, 5.635], [0.924, 1.578, 5.507], [7.606, 2.42, 8.245], [9.434, 7.773, 8.152], [8.337, 8.736, 5.834], [10.143, 7.82, 9.561], [4.711, 6.505, 7.483], [5.327, 3.02, 11.649], [7.852, 10.403, 7.749], [4.923, 10.462, 12.328], [9.651, 4.77, 6.378], [9.295, 4.494, 7.951], [0.702, 6.528, 9.477], [6.132, 10.405, 5.791], [3.072, 6.178, 5.548], [4.386, 7.316, 12.143], [4.128, 8.732, 6.018], [7.008, 7.414, 7.568], [8.808, 6.131, 6.044], [6.715, 4.896, 8.333], [2.352, 7.602, 7.614], [0.874, 1.05, 11.243], [8.712, 0.802, 5.393], [5.772, 6.596, 9.909], [2.51, 1.845, 7.704], [6.384, 0.866, 10.333], [8.897, 7.596, 13.287], [8.914, 2.952, 13.755], [8.526, 1.62, 23.534], [8.702, 7.102, 19.414], [5.291, 10.38, 19.046], [7.064, 6.073, 18.933], [7.856, 7.18, 16.177], [8.496, 3.371, 21.579], [4.643, 1.647, 19.991], [1.909, 4.67, 19.457], [0.842, 8.606, 23.607], [9.71, 8.73, 20.074], [7.344, 9.771, 14.685], [9.934, 5.249, 20.026], [4.65, 5.108, 22.064], [8.53, 8.612, 23.543], [8.493, 10.36, 21.587], [3.046, 6.909, 18.271], [5.77, 3.362, 21.767], [3.28, 1.613, 23.546], [8.499, 6.87, 21.578], [1.931, 2.126, 19.384], [0.526, 6.865, 21.778], [1.649, 4.242, 16.207], [3.28, 3.57, 17.11], [5.378, 6.946, 16.87], [3.282, 8.604, 23.534], [7.24, 6.862, 23.16], [7.714, 8.756, 18.617], [9.906, 5.116, 22.065], [7.176, 0.929, 19.325], [0.699, 8.872, 14.697], [7.235, 3.366, 23.16], [3.247, 6.842, 21.586], [5.073, 6.736, 18.88], [1.444, 6.701, 19.488], [9.906, 8.611, 22.077], [3.241, 10.365, 21.589], [3.242, 3.353, 21.58], [3.28, 5.099, 23.54], [9.907, 1.614, 22.072], [0.839, 1.614, 23.602], [0.837, 5.114, 23.598], [7.238, 10.364, 23.168], [0.017, 6.804, 14.268], [10.361, 6.891, 18.199], [0.518, 3.364, 21.781], [1.991, 10.36, 23.177], [6.091, 8.609, 23.592], [0.52, 10.361, 21.794], [7.02, 2.86, 19.67], [3.56, 3.388, 19.223], [6.085, 5.113, 23.589], [3.358, 10.274, 18.398], [8.527, 5.12, 23.531], [0.199, 3.374, 19.367], [1.826, 0.001, 19.632], [5.057, 8.528, 19.846], [1.833, 8.554, 20.008], [1.99, 6.856, 23.171], [7.338, 9.22, 16.563], [1.716, 6.061, 15.387], [4.65, 1.613, 22.07], [8.748, 0.037, 16.942], [6.088, 1.619, 23.593], [9.971, 1.504, 19.995], [5.711, 10.223, 17.137], [4.658, 8.608, 22.067], [9.091, 10.372, 18.965], [5.765, 10.363, 21.783], [9.701, 5.122, 15.17], [1.99, 3.36, 23.169], [5.772, 6.858, 21.769], [8.588, 3.347, 18.711], [5.623, 3.306, 18.399], [0.238, 3.793, 17.421], [2.383, 8.684, 16.93], [8.705, 4.969, 17.185], [5.482, 8.867, 13.74], [4.556, 5.098, 19.949], [4.808, 3.335, 14.127], [9.396, 0.51, 14.592], [0.513, 10.214, 18.221], [1.568, 7.338, 12.955], [6.789, 4.727, 15.914], [5.348, 2.97, 16.263], [1.674, 5.628, 11.544], [6.956, 4.434, 13.253], [3.162, 6.65, 9.901], [3.706, 6.24, 14.014]]}, "structure_after_r2SCAN": {"cell_angstrom": [10.5, 10.5, 29.0], "elements": "Si Si Si O Si O Si O O O O Si Si Si Si O O Si O Si Si O O Si O Si O O Si O O Si O Si O Si Si O Si Si Si O O O O O O O O Si O O O O Si O O O O O O O O O O O O O O O O O O Hf Hf O O O O O O O O O Hf O O O O O O O O Hf O O O Hf O Hf O O Hf O Hf Hf Hf O O O Hf O O Hf Hf O O Hf O O Hf Hf O O O Hf Hf O O Hf Hf O Hf O O O O Hf Hf O O Hf O O O O Ca Ca Ca O O Sr O O O Ca Ca Sr O Ca", "tags": "1011110001110111010111011010011010000100011100000101010010010000010101112111121121112221222121112212112211222222221122221121211112112121121212211111111111111111", "positions_angstrom": [[6.058, 6.029, 15.911], [4.583, 10.281, 6.318], [4.512, 7.416, 10.596], [9.449, 9.838, 12.036], [10.218, 0.008, 10.755], [1.124, 3.655, 15.03], [7.96, 3.932, 8.703], [3.571, 0.845, 5.56], [2.392, 4.998, 7.822], [2.947, 1.949, 12.469], [4.866, 8.957, 10.124], [8.487, 8.482, 11.978], [2.43, 1.911, 6.077], [2.427, 0.714, 11.603], [5.974, 2.461, 10.276], [3.089, 0.714, 10.101], [4.439, 0.126, 7.92], [4.08, 3.079, 12.781], [9.932, 1.533, 7.576], [10.263, 3.974, 14.217], [5.735, 10.004, 11.08], [5.729, 6.385, 14.368], [4.771, 2.489, 9.098], [1.932, 8.753, 13.623], [7.368, 3.508, 10.264], [3.667, 1.329, 8.722], [3.188, 8.515, 14.596], [2.744, 3.464, 5.648], [8.448, 7.494, 6.874], [0.312, 9.251, 9.859], [2.179, 9.849, 12.451], [3.612, 7.319, 6.605], [3.354, 4.501, 12.61], [7.721, 10.218, 6.136], [0.664, 5.128, 5.956], [2.115, 6.365, 8.653], [6.062, 6.389, 8.343], [0.145, 5.024, 12.964], [2.249, 4.91, 6.197], [8.604, 1.15, 8.43], [9.87, 1.815, 5.972], [6.994, 9.012, 11.631], [9.105, 0.821, 9.907], [9.04, 7.551, 10.72], [9.361, 3.34, 5.635], [0.924, 1.578, 5.507], [7.606, 2.42, 8.245], [9.434, 7.773, 8.152], [8.337, 8.736, 5.834], [10.131, 7.804, 9.573], [4.711, 6.505, 7.483], [5.326, 3.002, 11.652], [7.852, 10.403, 7.749], [4.884, 10.434, 12.325], [9.651, 4.77, 6.378], [9.295, 4.494, 7.951], [0.704, 6.526, 9.48], [6.132, 10.405, 5.791], [3.072, 6.178, 5.548], [4.31, 7.278, 12.144], [4.128, 8.732, 6.018], [7.008, 7.414, 7.568], [8.808, 6.131, 6.044], [6.715, 4.896, 8.333], [2.352, 7.602, 7.614], [0.842, 1.045, 11.209], [8.712, 0.802, 5.393], [5.764, 6.61, 9.903], [2.51, 1.845, 7.704], [6.351, 0.854, 10.329], [8.754, 7.584, 13.265], [9.219, 2.792, 13.92], [8.039, 1.219, 23.512], [8.118, 6.762, 19.373], [5.027, 9.952, 18.987], [6.442, 5.793, 18.934], [7.293, 6.955, 16.44], [8.009, 2.97, 21.558], [4.011, 1.062, 19.95], [1.431, 4.334, 19.377], [0.354, 8.205, 23.586], [9.358, 8.228, 20.045], [7.234, 9.597, 14.704], [9.459, 4.899, 20.004], [4.163, 4.707, 22.042], [8.042, 8.211, 23.522], [8.006, 9.958, 21.566], [2.329, 6.319, 18.077], [5.283, 2.96, 21.746], [2.793, 1.211, 23.524], [8.012, 6.469, 21.557], [1.454, 1.753, 19.294], [0.039, 6.463, 21.757], [1.513, 4.631, 16.82], [3.026, 3.43, 17.259], [4.694, 6.284, 16.783], [2.795, 8.202, 23.512], [6.753, 6.46, 23.139], [7.248, 8.543, 18.705], [9.419, 4.715, 22.044], [6.784, 0.59, 19.355], [0.578, 8.912, 14.574], [6.748, 2.965, 23.138], [2.76, 6.44, 21.564], [4.48, 6.303, 18.834], [0.814, 6.385, 19.542], [9.419, 8.21, 22.055], [2.754, 9.964, 21.568], [2.754, 2.951, 21.559], [2.793, 4.698, 23.518], [9.42, 1.212, 22.051], [0.352, 1.213, 23.581], [0.35, 4.713, 23.576], [6.75, 9.962, 23.146], [-0.081, 6.776, 14.172], [9.793, 6.51, 18.133], [0.031, 2.962, 21.76], [1.504, 9.958, 23.156], [5.604, 8.208, 23.57], [0.032, 9.96, 21.772], [6.794, 2.51, 19.659], [3.147, 2.955, 19.28], [5.598, 4.711, 23.568], [3.085, 9.795, 18.204], [8.04, 4.719, 23.509], [-0.238, 3.035, 19.258], [1.738, -0.37, 19.564], [4.581, 8.104, 19.768], [1.548, 8.149, 19.892], [1.502, 6.454, 23.149], [7.106, 9.039, 16.561], [1.381, 6.335, 15.551], [4.162, 1.212, 22.048], [8.526, -0.216, 17.058], [5.6, 1.218, 23.571], [9.386, 1.256, 19.981], [5.451, 9.956, 17.064], [4.171, 8.206, 22.046], [8.798, 10.008, 19.067], [5.278, 9.961, 21.762], [9.378, 5.192, 15.008], [1.503, 2.958, 23.147], [5.285, 6.457, 21.748], [8.192, 3.078, 18.521], [5.218, 2.849, 18.576], [-0.098, 3.626, 17.368], [1.884, 8.335, 16.832], [8.472, 4.758, 17.042], [5.368, 8.758, 13.704], [4.026, 4.73, 19.945], [4.881, 2.996, 14.155], [9.297, 0.37, 14.71], [0.204, 9.871, 18.367], [1.502, 7.314, 12.89], [6.511, 4.46, 15.956], [5.014, 2.757, 16.36], [1.783, 5.523, 11.571], [7.022, 4.23, 13.503], [3.169, 6.613, 9.885], [3.507, 6.199, 14.152]]}, "run_times": ["melt and quench of 2 cells with the learned potential PET-MAD, 64 runs (160 atoms): 1,913 to 5,039 s each on 4 vCPUs (AMD EPYC, Intel Xeon).", "r²SCAN relaxation, 128 runs (160 atoms): 140 to 830 s each on 16 vCPUs (AMD EPYC, Intel Xeon).", "HSE06 single point, 4 runs (160 atoms): 437 to 638 s each on 16 vCPUs (AMD EPYC)."]}